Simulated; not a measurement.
{"formula": "CaUI6", "space_group": "C2/c", "property": "magnetic ground state among collinear orders", "method": {"name": "r²SCAN+rVV10", "program": "dft", "known_error": "On compounds of Ce, Yb and the actinides in our tests, it told rightly whether a magnet has a net moment or is an antiferromagnet in 29 of 41, and gave moments to 30 of 43 that have no magnetic order. Its competing phases and elements may have used any of our builds. Put on one zero, their energies agreed within 0.13 meV per atom in nine of ten, but about one magnetic run in fifty ended in another state."}, "notes": ["The moments are spins alone, and a site's is that within a sphere whose radius is about 0.4 of its atom's shortest bond.", "A label such as I1 counts that element's sites, in the structure's order.", "The values with spin–orbit coupling rest on a further run, with no atom moved and the spins started along c. All the others leave it out. A small change in an actinide's spin doesn't show that the coupling matters little.", "A partly filled 5f shell has several states in r²SCAN, and a calculation can end in one that is up to 0.1 eV per atom above the lowest, with another gap and another ranking of the magnetic orders.", "The moments on uranium are the spins alone, without the orbital moment, which opposes the spin and is usually as large or larger. The real moments on uranium, and their order, may be quite different, or they may vanish.", "r²SCAN puts the filled 5f levels of uranium too high and the empty ones too low, so the real gap may be much wider than r²SCAN's, as it was by 1.5 to 2 eV in our tests of three dioxides.", "With spin–orbit coupling a gap in r²SCAN+rVV10 is usually too narrow, so it needn't be nearer the real one than the gap without."], "caution": "Some of these results are doubtful; see the notes after them.", "values": {"magnetic_order": "ferromagnetic", "kind_of_order_is_decided_in_this_method": false, "net_moment_μB_per_formula_unit": 2.0, "magnetisation_T": 0.067, "site_moments_μB": {"U": 2.08, "I1": -0.03, "I2": -0.03, "I3": -0.03}, "with_spin_orbit": {"sizes_of_spin_moments_μB": {"U": 1.92}, "net_spin_moment_μB_per_formula_unit": 1.92}, "without_it_on_the_same_k_points": {"sizes_of_spin_moments_μB": {"U": 2.08}, "net_spin_moment_μB_per_formula_unit": 2.0}, "list_of_orders": [{"order": "spins opposed in all of the U–U pairs at 7.46 Å and all at 7.57 Å", "energy_meV_per_magnetic_atom": -0.3}, {"order": "spins opposed in all of the U–U pairs at 7.46 Å and half at 7.57 Å", "energy_meV_per_magnetic_atom": -0.3}, {"order": "spins opposed in half of the U–U pairs at 7.46 Å and all at 7.57 Å", "energy_meV_per_magnetic_atom": -0.2}, {"order": "spins opposed in half of the U–U pairs at 7.46 Å and half at 7.57 Å", "energy_meV_per_magnetic_atom": -0.2}, {"order": "parallel spins", "energy_meV_per_magnetic_atom": 0}]}, "structure": {"cell": {"a": 7.577, "b": 13.105, "c": 14.26, "beta": 100.17}, "sites": [["Ca", "4e", 0, 0.0832, 0.25], ["U", "4e", 0, 0.4165, 0.25], ["I", "8f", 0.116, 0.2552, 0.1224], ["I", "8f", 0.12, 0.4219, 0.6248], ["I", "8f", 0.1355, 0.0827, 0.6233]], "relaxed_in": "r²SCAN+rVV10", "starting_structure": "a guess, made by putting other elements into another crystal's structure, and relaxing or resizing it with learned potentials"}, "ground_state": {"method": "r²SCAN+rVV10", "program": "dft", "energy_above_hull_meV_per_atom": 0}, "notes_on_the_results": {"notes": ["By their coarse meshes of k-points, the list's energies can be several meV off.", "The magnetic order is undecided, since the lowest states are too close to rank with confidence. One of them has opposed spins and no net moment, and the values are for another. The spins lie 7.5 Å or more apart and hardly couple, so they would be paramagnetic at all but the lowest temperatures.", "No state is clearly lower than this one, of those found from ten collinear starts. The list's distances and energies, per U, are from rougher runs with fewer k-points, on the structure relaxed from parallel spins. With the full k-points, and relaxed only where that promised a gain, the best other state lies 0.3 meV per U lower. That is so slight that parallel spins are shown by convention. The gap depends on the order: in r²SCAN+rVV10 and on the same k-points, another state, with opposed spins and no net moment, has a gap that is 0.05 eV wider. The list leaves out further states, from −0.2 up."]}}